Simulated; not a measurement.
{"material": "amorphous Al₀.₈Er₀.₂O₁.₅ on Si", "family": "amorphous insulators on silicon, germanium and other cubic channels", "design": {"channel": "Si", "host": "Al", "guest": "Er", "share": 0.2, "nitrogen": 0}, "what": "one cell of amorphous Al₀.₈Er₀.₂O₁.₅", "formula": "Al37Er9O69", "method": "Quenched from the melt with the learned potential PET-MAD, which also gave the vibrations, and relaxed with its cell in r²SCAN (our DFT code). The gap with vibrations is from one snapshot, so its difference from the gap at rest is noisy. A gap is at Γ. It passes over one filled level for every 20 anions, and up to as many empty ones that are spread over fewer than ten atoms. Our DFT code is version 0.2.0, and VASP is version 6.6.1, in our patched build r10. PET-MAD gives forces in two ways, as the gradient of its energy and by a quicker direct prediction, which needn't agree with it. This cell was quenched with the gradient, and the glasses in the method's own check against measurements with the direct forces. The optical permittivity is from r²SCAN in VASP.", "check_against_measurements": {"summary": "This method failed its check, against internal photoemission from one group on 12 channels and photoemission from seven groups on silicon. Between channels, a change in the insulator's conduction edge over the channel's valence edge was 0.68 eV off (root mean square), where 0.5 was allowed and predicting no change gives 0.70. A change of insulator was 0.69 eV off for electrons, against 0.64, and 0.87 for holes, against 0.92. Without silica, both were about twice as far off as predicting no change. Against internal photoemission, the conduction edges of insulators other than silica lay 0.5 eV too low on silicon, on average, and 0.5 eV too high on germanium. Barriers for holes were 0.7 eV too high on average, and Al₂O₃'s and HfO₂'s on silicon 0.9 to 2.3 eV too high. Nine of the alloy channels weren't compared, SiGe among them. The channel's gap, which the barrier for electrons subtracts, is unchecked, as are the density, the permittivity and the bonds.", "properties": {}}, "known_limit": "Where our DFT code holds a lanthanide's 4f shell in the core, it uses pslibrary's PAW files with an added f projector. That projector was set by agreement with VASP, so a repeat in VASP isn't wholly independent.", "caveats": ["The learned potential treated Er as Y. DFT has Er with its 4f shell in the core, so the edges leave out any 4f levels.", "By our own rule, a cell is partly crystallised if its cations' strongest Bragg peak is over half a perfect crystal's. Glassy ones have 0.15 to 0.4 of it, and some lie between.", "The hybrid's gaps of these glasses can miss those of real films by about 2 eV either way. Silica's is 9.9 eV against a measured 8.9 (Afanas'ev and Stesmans, 2000)."], "quench_ps": 13.8, "partly_crystallised": false, "density_g_cm3": 4.192, "optical_permittivity_zz": 2.813, "gap_ev": {"r2scan": 4.199, "hse06": 5.241, "dielectric_dependent_pbe0": 7.012, "dielectric_dependent_pbe0_with_vibrations": 6.765}, "cations": {"Al": {"anions_around": 4.243, "median_bond_angstrom": 1.78}, "Er": {"anions_around": 6.889, "median_bond_angstrom": 2.304}}, "largest_force_left_ev_angstrom": 0.038, "structure_from_learned_potential": {"lattice_angstrom": [[11.289, 0.0, 0.0], [0.0, 11.289, 0.0], [0.0, 0.0, 11.289]], "sites_fractional": [["O", 0.4517, 0.8702, 0.444], ["O", 0.9279, 0.2593, 0.7806], ["O", 0.6702, 0.2099, 0.2065], ["O", 0.262, 0.589, 0.214], ["Al", 0.4621, 0.4169, 0.5955], ["O", 0.6888, 0.3761, 0.0323], ["O", 0.3667, 0.9468, 0.0268], ["Al", 0.1429, 0.6058, 0.3083], ["Al", 0.8424, 0.3533, 0.6832], ["Al", 0.5833, 0.7125, 0.9537], ["O", 0.7971, 0.1485, 0.9575], ["Al", 0.0287, 0.285, 0.1385], ["Al", 0.4044, 0.9212, 0.5899], ["O", 0.5726, 0.1085, 0.399], ["Al", 0.2374, 0.0792, 0.427], ["O", 0.9485, 0.9378, 0.0357], ["Al", 0.65, 0.5593, 0.7335], ["Al", 0.3492, 0.7504, 0.7815], ["Al", 0.0814, 0.6176, 0.9253], ["Al", 0.9112, 0.9034, 0.6888], ["O", 0.1445, 0.3012, 0.2416], ["O", 0.3509, 0.0746, 0.3167], ["O", 0.0784, 0.3727, 0.0231], ["O", 0.8187, 0.0193, 0.7255], ["Al", 0.5004, 0.9122, 0.095], ["Al", 0.8694, 0.8815, 0.1581], ["O", 0.3804, 0.5363, 0.5282], ["O", 0.43, 0.726, 0.9114], ["O", 0.6118, 0.5929, 0.3617], ["O", 0.5425, 0.0168, 0.2006], ["O", 0.8743, 0.7413, 0.7294], ["Al", 0.1151, 0.325, 0.3923], ["O", 0.8822, 0.2548, 0.1592], ["Er", 0.246, 0.4193, 0.1101], ["Er", 0.5067, 0.6883, 0.4963], ["O", 0.1334, 0.7465, 0.3864], ["Al", 0.5602, 0.4586, 0.0727], ["Al", 0.4851, 0.9878, 0.35], ["O", 0.3666, 0.1323, 0.847], ["O", 0.6694, 0.6492, 0.6029], ["O", 0.2727, 0.3434, 0.8682], ["O", 0.9315, 0.4398, 0.5863], ["O", 0.033, 0.9454, 0.7873], ["O", 0.3956, 0.2824, 0.6317], ["Al", 0.3276, 0.4916, 0.8768], ["Er", 0.2919, 0.7393, 0.0866], ["O", 0.5313, 0.4053, 0.2215], ["O", 0.4506, 0.7972, 0.1914], ["O", 0.1262, 0.0257, 0.3359], ["O", 0.4161, 0.7719, 0.6453], ["Er", 0.482, 0.2088, 0.2066], ["Al", 0.8134, 0.1481, 0.7993], ["Al", 0.3139, 0.9999, 0.8893], ["Er", 0.6334, 0.7277, 0.2205], ["O", 0.0102, 0.5973, 0.2288], ["Er", 0.2116, 0.0575, 0.1463], ["O", 0.7942, 0.0164, 0.1684], ["O", 0.1708, 0.0255, 0.9483], ["O", 0.3145, 0.2279, 0.0869], ["O", 0.5554, 0.3692, 0.4863], ["Al", 0.1541, 0.9772, 0.6793], ["Al", 0.049, 0.5027, 0.6555], ["O", 0.7855, 0.4837, 0.7578], ["Al", 0.6894, 0.0684, 0.2773], ["O", 0.1816, 0.4112, 0.6452], ["O", 0.2075, 0.2282, 0.4761], ["O", 0.678, 0.2347, 0.7901], ["O", 0.928, 0.6164, 0.9781], ["O", 0.6187, 0.8431, 0.0273], ["O", 0.1168, 0.4826, 0.4032], ["O", 0.7742, 0.2567, 0.5795], ["O", 0.9646, 0.299, 0.4013], ["O", 0.2214, 0.5625, 0.9748], ["Al", 0.826, 0.2384, 0.4342], ["Al", 0.2428, 0.2576, 0.6322], ["Al", 0.8855, 0.1038, 0.0775], ["Al", 0.0638, 0.9086, 0.935], ["O", 0.9358, 0.88, 0.3058], ["O", 0.5047, 0.0186, 0.6429], ["Al", 0.8062, 0.7203, 0.5875], ["Al", 0.8211, 0.9319, 0.4077], ["O", 0.584, 0.6091, 0.0713], ["Al", 0.0925, 0.8774, 0.3053], ["O", 0.4272, 0.438, 0.9903], ["Al", 0.6074, 0.4363, 0.3593], ["O", 0.6871, 0.6535, 0.8536], ["O", 0.0168, 0.555, 0.7964], ["O", 0.3002, 0.5977, 0.7619], ["Al", 0.3873, 0.2483, 0.9428], ["Er", 0.9067, 0.4949, 0.3834], ["O", 0.2783, 0.8968, 0.7728], ["Al", 0.8571, 0.613, 0.8316], ["O", 0.1613, 0.1423, 0.7036], ["O", 0.0495, 0.8821, 0.5866], ["Er", 0.5816, 0.1769, 0.6028], ["O", 0.7497, 0.362, 0.3556], ["O", 0.5267, 0.2141, 0.0063], ["O", 0.9165, 0.6649, 0.4916], ["O", 0.8085, 0.0888, 0.3935], ["Al", 0.7565, 0.3416, 0.1814], ["O", 0.1685, 0.8641, 0.1713], ["O", 0.8102, 0.4935, 0.1953], ["O", 0.8188, 0.8697, 0.5488], ["Al", 0.0533, 0.7406, 0.5215], ["Al", 0.891, 0.6066, 0.1292], ["Al", 0.6666, 0.2429, 0.9488], ["O", 0.1286, 0.7659, 0.9423], ["O", 0.5193, 0.4825, 0.724], ["O", 0.1297, 0.6303, 0.5998], ["Er", 0.1037, 0.2219, 0.881], ["O", 0.6881, 0.8934, 0.3324], ["O", 0.2634, 0.9894, 0.5537], ["O", 0.0427, 0.1447, 0.0718], ["O", 0.8147, 0.7391, 0.1519], ["Al", 0.2595, 0.55, 0.6187]]}, "structure_after_r2scan": {"lattice_angstrom": [[11.572, -0.061, -0.322], [-0.061, 10.877, 0.12], [-0.322, 0.12, 11.363]], "sites_fractional": [["O", 0.46, 0.8613, 0.4429], ["O", 0.9244, 0.2536, 0.7841], ["O", 0.6729, 0.2128, 0.2126], ["O", 0.2522, 0.5933, 0.2217], ["Al", 0.4531, 0.4112, 0.5687], ["O", 0.6819, 0.3684, 0.0253], ["O", 0.3665, 0.9417, 0.0308], ["Al", 0.1369, 0.6083, 0.3102], ["Al", 0.8486, 0.3554, 0.6811], ["Al", 0.5925, 0.7177, 0.9477], ["O", 0.7862, 0.147, 0.9569], ["Al", 0.0228, 0.3133, 0.1218], ["Al", 0.41, 0.9167, 0.5798], ["O", 0.5819, 0.1016, 0.3992], ["Al", 0.2462, 0.0787, 0.4243], ["O", 0.9526, 0.9504, 0.0456], ["Al", 0.659, 0.5704, 0.7207], ["Al", 0.3573, 0.7457, 0.7785], ["Al", 0.0739, 0.5893, 0.9595], ["Al", 0.9197, 0.9057, 0.6949], ["O", 0.1378, 0.2972, 0.2328], ["O", 0.3557, 0.075, 0.3191], ["O", 0.071, 0.4471, 0.055], ["O", 0.8215, 0.0089, 0.741], ["Al", 0.502, 0.9072, 0.0934], ["Al", 0.8674, 0.8875, 0.1603], ["O", 0.3603, 0.5309, 0.5132], ["O", 0.4431, 0.7284, 0.9046], ["O", 0.6031, 0.5921, 0.3651], ["O", 0.5438, 0.0111, 0.2042], ["O", 0.8848, 0.7381, 0.7282], ["Al", 0.1087, 0.3183, 0.3835], ["O", 0.886, 0.2645, 0.151], ["Er", 0.2509, 0.4258, 0.1219], ["Er", 0.5078, 0.6733, 0.5052], ["O", 0.1346, 0.749, 0.3934], ["Al", 0.5604, 0.4547, 0.0611], ["Al", 0.4875, 0.9838, 0.3492], ["O", 0.3278, 0.1428, 0.8574], ["O", 0.6791, 0.6693, 0.5957], ["O", 0.2399, 0.347, 0.9025], ["O", 0.9386, 0.4416, 0.591], ["O", 0.0412, 0.9477, 0.7946], ["O", 0.3946, 0.2806, 0.6328], ["Al", 0.3122, 0.4909, 0.8847], ["Er", 0.2869, 0.7472, 0.0952], ["O", 0.5312, 0.4064, 0.2097], ["O", 0.4582, 0.7838, 0.1872], ["O", 0.1292, 0.0373, 0.3316], ["O", 0.4095, 0.7664, 0.6405], ["Er", 0.4894, 0.2056, 0.2098], ["Al", 0.804, 0.1454, 0.8022], ["Al", 0.3027, 0.9944, 0.899], ["Er", 0.6366, 0.7204, 0.2199], ["O", 0.9996, 0.6089, 0.2377], ["Er", 0.2029, 0.0768, 0.1516], ["O", 0.7988, 0.0272, 0.1667], ["O", 0.1679, 0.0186, 0.9637], ["O", 0.3224, 0.2331, 0.1036], ["O", 0.5338, 0.3508, 0.4607], ["Al", 0.1617, 0.9666, 0.6771], ["Al", 0.0547, 0.4976, 0.6736], ["O", 0.7878, 0.4854, 0.7508], ["Al", 0.6947, 0.0615, 0.2765], ["O", 0.1819, 0.4012, 0.6545], ["O", 0.2125, 0.2304, 0.4694], ["O", 0.6648, 0.2234, 0.7849], ["O", 0.9149, 0.6118, 0.9811], ["O", 0.6199, 0.8504, 0.029], ["O", 0.1122, 0.4794, 0.4019], ["O", 0.7744, 0.2536, 0.5825], ["O", 0.9629, 0.2964, 0.4039], ["O", 0.2397, 0.5753, 0.9855], ["Al", 0.826, 0.2399, 0.4397], ["Al", 0.2452, 0.2522, 0.6251], ["Al", 0.8881, 0.1132, 0.0717], ["Al", 0.0576, 0.9019, 0.9468], ["O", 0.944, 0.8837, 0.3053], ["O", 0.5025, 0.0211, 0.6397], ["Al", 0.8164, 0.7261, 0.5835], ["Al", 0.8353, 0.9305, 0.4045], ["O", 0.5941, 0.6072, 0.0641], ["Al", 0.0964, 0.882, 0.3048], ["O", 0.4322, 0.4241, 0.9698], ["Al", 0.607, 0.4321, 0.353], ["O", 0.6888, 0.658, 0.8472], ["O", 0.0216, 0.5425, 0.8135], ["O", 0.309, 0.5864, 0.7591], ["Al", 0.3782, 0.2534, 0.9559], ["Er", 0.9101, 0.4965, 0.3855], ["O", 0.2734, 0.8885, 0.7814], ["Al", 0.8628, 0.6112, 0.8322], ["O", 0.1599, 0.1335, 0.6878], ["O", 0.0551, 0.8799, 0.5927], ["Er", 0.5848, 0.1775, 0.5929], ["O", 0.7498, 0.3691, 0.3678], ["O", 0.519, 0.1977, 0.0047], ["O", 0.9173, 0.6693, 0.4875], ["O", 0.8133, 0.0897, 0.3922], ["Al", 0.7573, 0.3409, 0.1729], ["O", 0.1776, 0.8738, 0.181], ["O", 0.8038, 0.4957, 0.1984], ["O", 0.8357, 0.8814, 0.5497], ["Al", 0.0553, 0.7389, 0.5225], ["Al", 0.8842, 0.6102, 0.13], ["Al", 0.6525, 0.2303, 0.9427], ["O", 0.1078, 0.7527, 0.9736], ["O", 0.5351, 0.5032, 0.6646], ["O", 0.1286, 0.6262, 0.6082], ["Er", 0.1088, 0.197, 0.8594], ["O", 0.7056, 0.8867, 0.3253], ["O", 0.2684, 0.9811, 0.5502], ["O", 0.0405, 0.1773, 0.0428], ["O", 0.8086, 0.7436, 0.1482], ["Al", 0.2575, 0.5437, 0.6155]]}, "run_times": ["r²SCAN and HSE06 on the channel's crystal in our DFT code (8 atoms): 26 s on 16 vCPUs (Intel Xeon).", "melt and quench of the insulator on the channel with PET-MAD, 10 runs (229 atoms): 986 to 1,434 s each on 16 vCPUs (AMD EPYC).", "r²SCAN relaxation of the stack in our DFT code, 10 runs (229 atoms): 98 to 187 s each on 16 vCPUs (AMD EPYC, Intel Xeon).", "melt, quench and vibrations of the glass with PET-MAD, on its energy's gradient, 6 runs (115 atoms): 2,101 to 4,535 s each on 4 vCPUs (AMD EPYC, Intel Xeon).", "r²SCAN relaxation of the glass in our DFT code, 6 runs (115 atoms): 203 to 601 s each on 16 vCPUs (AMD EPYC, Intel Xeon).", "levels of the glass in our DFT code, once with HSE06 and twice with dielectric-dependent PBE0, 6 runs (115 atoms): 159 to 315 s each on 16 vCPUs (AMD EPYC, Intel Xeon)."]}